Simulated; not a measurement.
{"formula": "Nb4Rh5Zn", "space_group": "P4/mmm", "property": "Bader charges", "method": {"name": "r²SCAN, with Bader's analysis of the density", "program": "our DFT code", "known_error": "In our tests on over 100 crystals, our DFT code's and VASP's mean charges of an element differed by 0.01 e in the median, and by about 0.3 e at most, in perchlorates, where our DFT code's match a calculation with all the electrons."}, "notes": ["Sites are numbered by element in the order of the structure's list, and are given only where an element's atoms differ by 0.05 e or more.", "A Bader charge is not an oxidation state: in a salt it's usually smaller, and in an alloy it also counts how the atoms share the space.", "Our own script averages the atoms' charges, and gives any maximum of the density on a bond between two like atoms of a non-metal or metalloid to those atoms.", "Electrons between the atoms, as in an electride, count as an atom's unless the density has a maximum there."], "values": {"mean_charges_e": {"Nb": 1.07, "Rh": -0.94, "Zn": 0.39}, "charges_of_unlike_sites_e": {"Nb1": 1.05, "Nb2": 1.1, "Rh1": -1.05, "Rh2": -1.04, "Rh3": -0.78}, "mean_basin_volumes_Å3": {"Nb": 13.5, "Rh": 17.4, "Zn": 10.8}}, "structure": {"cell": {"a": 2.871, "c": 18.423}, "sites": [["Nb", "2g", 0, 0, 0.1036], ["Nb", "2g", 0, 0, 0.3115], ["Rh", "1c", 0.5, 0.5, 0], ["Rh", "2h", 0.5, 0.5, 0.2073], ["Rh", "2h", 0.5, 0.5, 0.4112], ["Zn", "1b", 0, 0, 0.5]], "relaxed_in": "r²SCAN", "starting_structure": "a calculated one from the Alexandria database"}, "ground_state": {"method": "r²SCAN", "program": "our DFT code", "energy_above_hull_meV_per_atom": 44, "magnetic_order": "none"}, "run_times": {"this_property": ["Our DFT code, r²SCAN single point with Bader charges (10 atoms, 576 k-points): 28 s on 4 vCPUs (AMD EPYC)."]}}